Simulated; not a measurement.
{"formula": "Cd2Sn3O8", "space_group": "C2/m", "property": "refractive index and optical absorption", "method": {"name": "r²SCAN by independent particles, moved to HSE06's gap, without excitons, local fields, phonons or spin–orbit coupling", "program": "dft", "known_error": "In our tests on 54 crystals with direct gaps over 1.2 eV, it missed the refractive index measured below the gap by 3% on average, while Abbe numbers were about a quarter too high, and absorption near the edge was often only half the measured."}, "notes": ["The onsets share the error of HSE06's gap. In our tests on 31 oxides and halides of Zn, Cd, Ga, In, Ge, Sn or Sb, HSE06's gap was nearly always narrower than the measured one, by 0.55 eV on average.", "The remaining notes are on the crystal's structure and ground state.", "The gap of an oxide of Zn, Cd, In or tetravalent Sn in r²SCAN is often half the real one."], "values": {"refractive_index_at_long_wavelengths": 1.93, "electronic_permittivity": 3.71, "refractive_index_at_589_nm": 1.97, "refractive_index_at_589_nm_by_polarisation": {"at 28° from a": 1.95, "at 11° from c": 1.98, "along b": 1.99}, "birefringence_at_long_wavelengths": 0.04, "birefringence_at_589_nm": 0.038, "abbe_number": 25, "onset_of_direct_absorption_at_1_per_μm_eV": 3.49, "onset_above_band_gap_eV": 0.58, "onset_of_direct_absorption_at_10_per_μm_eV": 4.28, "direct_absorption_at_589_nm_per_μm": 0, "efficiency_of_an_ideal_solar_cell_0.5_μm_thick_by_direct_absorption_percent": 1.4}, "structure": {"cell": {"a": 10.9, "b": 6.31, "c": 5.377, "beta": 107.23}, "sites": [["Cd", "4i", 0.2858, 0, 0.867], ["Sn", "2a", 0, 0, 0], ["Sn", "4h", 0, 0.2588, 0.5], ["O", "4i", 0.1005, 0, 0.3953], ["O", "4i", 0.3939, 0, 0.5807], ["O", "8j", 0.1122, 0.222, 0.8841]], "relaxed_in": "r²SCAN", "starting_structure": "a calculated one from the Alexandria database"}, "ground_state": {"method": "r²SCAN", "program": "dft", "energy_above_hull_meV_per_atom": 41, "magnetic_order": "none"}, "notes_on_the_results": {"notes": ["Every transition is moved up by 1.04 eV, which makes the least direct gap 2.92 eV, as in HSE06. That is also its band gap, to within 0.02 eV.", "The transition across r²SCAN's least direct gap, at Γ, is forbidden or nearly so: its Kane energy 2|p|²/m is under 0.01 eV. The first transition at that point whose mean Kane energy is 1 eV or more lies 0.54 eV higher.", "Direct absorption that is under 1 per μm, but can still matter in a thick piece, begins at the least direct gap of 2.92 eV.", "Some polarisation reaches 1 per μm at 3.44 eV, and at 3.65 eV all of them do, a spread of 0.22 eV. The first polarisation lies at 36° from a and the last at 24° from c, 84° apart.", "Sunlight (AM1.5G) offers 2.4 mA/cm² above the band gap of 2.91 eV, of which a film 500 nm thick on a mirror, with no reflection at its front, absorbs 0.6. With only the radiative loss of a perfect absorber with that gap, a film's efficiency would be 1.4%."]}, "run_times": {"this_property": ["HSE06 single point with band energies (13 atoms, 60 k-points, bands at 4 k-points): 15 s on 16 vCPUs (AMD EPYC).", "r²SCAN single point with independent-particle optics (13 atoms, 105 k-points, 104 bands, k·p interpolation between the k-points): 75 s on 4 vCPUs (Intel Xeon).", "r²SCAN single point with independent-particle optics (13 atoms, 105 k-points, 1 k-point for the optics, 19 empty bands): 22 s on 4 vCPUs (Intel Xeon).", "Together these used 10 vCPU-minutes."]}}